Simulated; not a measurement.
{"material": "amorphous Zr₀.₆Sc₀.₄O₁.₈ on 4H-SiC", "family": "amorphous insulators on GaN and silicon carbide", "design": {"channel": "4H-SiC", "host": "Zr", "guest": "Sc", "share": 0.4, "nitrogen": 0}, "what": "one cell of amorphous Zr₀.₆Sc₀.₄O₁.₈", "formula": "Sc14Zr21O63", "method": "Quenched from the melt with the learned potential PET-MAD, which also gave the vibrations, and relaxed with its cell in r²SCAN (our DFT code). The gap with vibrations is from one snapshot, so its difference from the gap at rest is noisy. A gap is at Γ. It passes over one filled level for every 20 anions, and up to as many empty ones that are spread over fewer than ten atoms. The optical permittivity is from r²SCAN in VASP.", "check_against_measurements": {"summary": "Barriers for holes were compared with 18 photoemission values from three groups, mostly of simple oxides on GaN. A change of insulator within one group's values was 0.63 eV off, against 1.03 eV for predicting no change, but among the metal oxides alone it was hardly better than predicting no change. Barriers for electrons failed the same check (1.6 eV off, no better than no change), and oxynitrides, the interface's own dipole and the other properties are unchecked.", "properties": {"barrier for holes": {"bar": "missed, with an error in a change of 0.63 eV, where 0.5 was allowed and predicting no change gives 1.03", "least_change_taken_as_resolved": "0.65 eV"}}, "failed": {"barrier for electrons": "an error in a change of 1.63 eV, against a bar of 0.50 and 1.60 for predicting no change"}}, "known_limit": "Against 12 measured cases on GaN and SiC, ten of this method's conduction edges were within about 0.8 eV, as often high as low. MgO's was about 3 eV too low, and that of an oxide of Al and Ti 1.5 eV too high. So a change in the barrier for electrons between insulators was no better than predicting none.", "caveats": ["By our own rule, a cell is partly crystallised if its cations' strongest Bragg peak is over half a perfect crystal's. Glassy ones have 0.15 to 0.4 of it, and some lie between.", "The hybrid's gaps of these glasses can miss those of real films by about 2 eV either way. Silica's is 9.9 eV against a measured 8.9 (Afanas'ev and Stesmans, 2000), and MgO's barriers on GaN are 2.3 eV for holes and 0.1 for electrons, against a measured 1.2 and 2.8 (Supardan and colleagues, 2019)."], "quench_ps": 13.8, "partly_crystallised": false, "density_g_cm3": 4.425, "optical_permittivity_zz": 4.162, "gap_ev": {"r2scan": 4.222, "hse06": 5.314, "dielectric_dependent_pbe0": 5.989, "dielectric_dependent_pbe0_with_vibrations": 5.487}, "cations": {"Sc": {"anions_around": 5.714, "median_bond_angstrom": 2.088}, "Zr": {"anions_around": 6.143, "median_bond_angstrom": 2.11}}, "largest_force_left_ev_angstrom": 0.057, "structure_from_learned_potential": {"lattice_angstrom": [[11.041, 0.0, 0.0], [0.0, 11.041, 0.0], [0.0, 0.0, 11.041]], "sites_fractional": [["O", 0.4872, 0.2332, 0.5744], ["Zr", 0.4492, 0.637, 0.2907], ["O", 0.1123, 0.2275, 0.8474], ["O", 0.6104, 0.677, 0.1906], ["Zr", 0.8318, 0.7956, 0.9373], ["Zr", 0.1207, 0.3513, 0.9954], ["O", 0.4018, 0.4408, 0.024], ["Zr", 0.1609, 0.6375, 0.4419], ["O", 0.2891, 0.7399, 0.5143], ["O", 0.2194, 0.6984, 0.8137], ["Sc", 0.9211, 0.4138, 0.3302], ["O", 0.0358, 0.7062, 0.5877], ["O", 0.163, 0.4911, 0.5747], ["O", 0.8103, 0.0654, 0.3514], ["O", 0.1986, 0.9839, 0.9417], ["Sc", 0.1119, 0.8227, 0.891], ["Sc", 0.5671, 0.8514, 0.1395], ["Zr", 0.6745, 0.6088, 0.5262], ["O", 0.1725, 0.7451, 0.0403], ["Zr", 0.8419, 0.4955, 0.8456], ["O", 0.9596, 0.3208, 0.4787], ["O", 0.781, 0.8998, 0.7974], ["Zr", 0.5121, 0.3147, 0.9504], ["Sc", 0.0813, 0.6471, 0.1712], ["O", 0.7407, 0.8463, 0.0811], ["O", 0.3128, 0.3128, 0.3695], ["O", 0.2715, 0.5604, 0.3233], ["O", 0.7721, 0.5545, 0.3752], ["O", 0.9125, 0.6671, 0.1], ["Zr", 0.6102, 0.3362, 0.6651], ["O", 0.9808, 0.4552, 0.7359], ["O", 0.966, 0.6973, 0.8283], ["Sc", 0.1519, 0.3039, 0.4474], ["O", 0.5518, 0.7041, 0.6641], ["O", 0.2171, 0.2274, 0.6096], ["O", 0.1573, 0.7821, 0.2938], ["O", 0.4797, 0.4594, 0.2736], ["O", 0.7881, 0.0994, 0.109], ["O", 0.6226, 0.2562, 0.0815], ["Zr", 0.0988, 0.6002, 0.7198], ["Zr", 0.7858, 0.67, 0.2319], ["Sc", 0.2862, 0.8513, 0.1496], ["Sc", 0.4944, 0.3282, 0.4052], ["O", 0.5484, 0.7059, 0.4357], ["O", 0.4369, 0.923, 0.0331], ["O", 0.4996, 0.1782, 0.2957], ["Zr", 0.8164, 0.2673, 0.033], ["O", 0.2405, 0.2652, 0.1046], ["Zr", 0.7377, 0.085, 0.7548], ["Zr", 0.1459, 0.9502, 0.3887], ["O", 0.9649, 0.9134, 0.9961], ["O", 0.084, 0.3359, 0.2706], ["O", 0.7303, 0.639, 0.9019], ["O", 0.172, 0.5053, 0.092], ["O", 0.8185, 0.8243, 0.3094], ["O", 0.5467, 0.9543, 0.4958], ["O", 0.7199, 0.3738, 0.9015], ["Zr", 0.7166, 0.9226, 0.4371], ["Sc", 0.3057, 0.4081, 0.2117], ["O", 0.692, 0.2665, 0.41], ["O", 0.4506, 0.678, 0.9047], ["O", 0.0109, 0.5796, 0.3258], ["Sc", 0.4386, 0.0115, 0.3358], ["O", 0.7232, 0.5141, 0.6917], ["O", 0.9414, 0.4087, 0.982], ["O", 0.3842, 0.1928, 0.9144], ["O", 0.1201, 0.1344, 0.3943], ["Sc", 0.1356, 0.3427, 0.7141], ["Zr", 0.6765, 0.1709, 0.2499], ["O", 0.0099, 0.9276, 0.501], ["O", 0.8218, 0.3233, 0.2053], ["O", 0.0307, 0.9471, 0.7639], ["O", 0.5672, 0.4556, 0.5279], ["O", 0.2715, 0.021, 0.2343], ["Zr", 0.3701, 0.02, 0.8973], ["O", 0.016, 0.1895, 0.0586], ["Zr", 0.0261, 0.0745, 0.9023], ["O", 0.0393, 0.994, 0.2292], ["Zr", 0.3029, 0.5992, 0.9717], ["O", 0.4259, 0.8384, 0.2698], ["O", 0.7681, 0.2414, 0.6549], ["O", 0.7759, 0.7758, 0.5489], ["O", 0.3915, 0.9746, 0.7231], ["O", 0.3123, 0.9915, 0.4763], ["Zr", 0.5731, 0.6046, 0.8074], ["Sc", 0.8706, 0.9613, 0.183], ["Zr", 0.1311, 0.1584, 0.2108], ["Sc", 0.3566, 0.1129, 0.6032], ["O", 0.3657, 0.6746, 0.1296], ["Sc", 0.8347, 0.1906, 0.4911], ["O", 0.618, 0.9776, 0.2638], ["O", 0.5934, 0.1773, 0.8024], ["O", 0.5093, 0.4287, 0.7942], ["O", 0.1937, 0.4591, 0.85], ["Sc", 0.4394, 0.8207, 0.5683], ["O", 0.8587, 0.1451, 0.8729], ["Zr", 0.9248, 0.8546, 0.6362], ["O", 0.7975, 0.0165, 0.5858]]}, "structure_after_r2scan": {"lattice_angstrom": [[11.037, 0.042, -0.33], [0.042, 10.846, -0.291], [-0.33, -0.291, 11.156]], "sites_fractional": [["O", 0.5114, 0.2418, 0.5409], ["Zr", 0.4427, 0.6573, 0.2915], ["O", 0.107, 0.1943, 0.8505], ["O", 0.6018, 0.685, 0.1958], ["Zr", 0.8077, 0.7985, 0.9405], ["Zr", 0.1121, 0.3379, 0.9897], ["O", 0.392, 0.428, 0.0115], ["Zr", 0.1591, 0.6408, 0.4372], ["O", 0.2778, 0.7814, 0.4938], ["O", 0.2015, 0.6815, 0.8091], ["Sc", 0.9029, 0.4222, 0.3339], ["O", 0.0382, 0.6921, 0.584], ["O", 0.1683, 0.4911, 0.5571], ["O", 0.8013, 0.0721, 0.3636], ["O", 0.1851, 0.9618, 0.9496], ["Sc", 0.0872, 0.8007, 0.8891], ["Sc", 0.5612, 0.8561, 0.1441], ["Zr", 0.6716, 0.6243, 0.5292], ["O", 0.161, 0.7269, 0.0325], ["Zr", 0.8427, 0.5025, 0.841], ["O", 0.0274, 0.2571, 0.5645], ["O", 0.7277, 0.9053, 0.8216], ["Zr", 0.5079, 0.3098, 0.9277], ["Sc", 0.0721, 0.645, 0.1644], ["O", 0.7351, 0.8509, 0.0954], ["O", 0.3096, 0.3149, 0.346], ["O", 0.2808, 0.566, 0.3321], ["O", 0.7691, 0.5694, 0.3791], ["O", 0.8993, 0.6654, 0.1038], ["Zr", 0.6204, 0.3462, 0.6589], ["O", 0.9672, 0.4413, 0.7264], ["O", 0.9438, 0.677, 0.8363], ["Sc", 0.1782, 0.3, 0.4665], ["O", 0.5385, 0.7068, 0.6582], ["O", 0.2706, 0.2396, 0.6283], ["O", 0.1578, 0.7831, 0.2752], ["O", 0.4832, 0.4736, 0.2663], ["O", 0.7945, 0.1122, 0.1277], ["O", 0.6245, 0.2581, 0.0576], ["Zr", 0.0906, 0.5699, 0.7063], ["Zr", 0.78, 0.6739, 0.2334], ["Sc", 0.2749, 0.8505, 0.1331], ["Sc", 0.4812, 0.3501, 0.3973], ["O", 0.5596, 0.7489, 0.4366], ["O", 0.4277, 0.917, 0.0305], ["O", 0.5361, 0.2046, 0.2929], ["Zr", 0.8065, 0.268, 0.0131], ["O", 0.2262, 0.2637, 0.1134], ["Zr", 0.708, 0.0624, 0.7265], ["Zr", 0.1889, 0.9402, 0.3923], ["O", 0.9547, 0.9028, 0.9977], ["O", 0.0511, 0.3144, 0.3155], ["O", 0.7125, 0.6366, 0.908], ["O", 0.1656, 0.4962, 0.0917], ["O", 0.821, 0.8281, 0.3255], ["O", 0.5912, 0.9791, 0.5828], ["O", 0.7141, 0.3689, 0.8765], ["Zr", 0.7058, 0.9226, 0.4462], ["Sc", 0.3146, 0.4191, 0.1934], ["O", 0.7887, 0.3076, 0.4087], ["O", 0.4324, 0.6701, 0.9008], ["O", 0.0121, 0.5841, 0.323], ["Sc", 0.4364, 0.0458, 0.3157], ["O", 0.7192, 0.5245, 0.6895], ["O", 0.9356, 0.4045, 0.972], ["O", 0.3843, 0.1754, 0.9125], ["O", 0.1667, 0.1255, 0.4047], ["Sc", 0.1271, 0.2941, 0.714], ["Zr", 0.7106, 0.2116, 0.2563], ["O", 0.0488, 0.9232, 0.4909], ["O", 0.8113, 0.3594, 0.1852], ["O", 0.0116, 0.9286, 0.7676], ["O", 0.5675, 0.4691, 0.5194], ["O", 0.2711, 0.0247, 0.2253], ["Zr", 0.3488, 0.0023, 0.894], ["O", 0.0057, 0.1919, 0.0581], ["Zr", 0.0018, 0.0604, 0.9145], ["O", 0.0363, 0.0032, 0.2378], ["Zr", 0.2897, 0.5864, 0.9614], ["O", 0.4138, 0.8488, 0.2606], ["O", 0.7619, 0.2292, 0.6483], ["O", 0.7832, 0.7775, 0.5562], ["O", 0.3851, 0.9615, 0.722], ["O", 0.37, 0.0039, 0.4727], ["Zr", 0.5578, 0.61, 0.8015], ["Sc", 0.8657, 0.9661, 0.2075], ["Zr", 0.1265, 0.1624, 0.2269], ["Sc", 0.4131, 0.1261, 0.6261], ["O", 0.3567, 0.6619, 0.1277], ["Sc", 0.8715, 0.1819, 0.5145], ["O", 0.6044, 0.9691, 0.2907], ["O", 0.5649, 0.1813, 0.7627], ["O", 0.5008, 0.4315, 0.7793], ["O", 0.1802, 0.4404, 0.846], ["Sc", 0.4409, 0.8459, 0.5749], ["O", 0.837, 0.1315, 0.8706], ["Zr", 0.9497, 0.8569, 0.6077], ["O", 0.8278, 0.0095, 0.5871]]}, "run_times": ["r²SCAN and HSE06 on the channel's crystal in our DFT code (8 atoms): 8 s on 16 vCPUs (Intel Xeon).", "melt, quench and vibrations of the glass with PET-MAD, 6 runs (98 atoms): 1,811 to 2,428 s each on 4 vCPUs (AMD EPYC).", "r²SCAN relaxation of the glass in our DFT code, 6 runs (98 atoms): 125 to 551 s each on 16 vCPUs (AMD EPYC, Intel Xeon).", "levels of the glass in our DFT code, once with HSE06 and twice with dielectric-dependent PBE0, 6 runs (98 atoms): 196 to 336 s each on 16 vCPUs (AMD EPYC, Intel Xeon).", "melt and quench of the insulator on the channel with PET-MAD, 10 runs (278 atoms): 1,213 to 1,682 s each on 16 vCPUs (AMD EPYC).", "r²SCAN relaxation of the stack in our DFT code, 10 runs (374 atoms): 257 to 513 s each on 16 vCPUs (Intel Xeon)."]}